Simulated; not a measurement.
{"material": "bilayer Pb₂Bi₂Se₅", "family": "van der Waals bilayers", "design": {"layer": "Pb2Bi2Se5"}, "joint": "bilayer Pb₂Bi₂Se₅", "method": "Two layers in vacuum, at 0 K, with their atoms and lattice relaxed in r²SCAN+rVV10 (PAW, 500 eV, and 700 eV for the lattice). They are also pressed up to 1.2 Å closer and relaxed again, and the lower minimum is kept. Stiffnesses are those between the layers' centres of mass, with each plane of atoms free to move as a whole, and that for shear is the mean of two directions. The parted layers keep the joint's lattice. Where a crystal has two unlike gaps that alternate, only one is calculated. Band gaps are found on a k-mesh, where any spin–orbit shift is r²SCAN's, and any shift to HSE06 is interpolated from a mesh that may be coarser. Energies and forces have no spin–orbit coupling or dipole correction. No other stacking, magnetic order or charge-density wave is sought.", "check_against_measurements": {"summary": "Against the shear modes of few-layer graphene, hBN and 18 stacks of chalcogenides, measured by Raman scattering or pump and probe, the mean shear stiffness was 38% off in a change between two of them, and it met the check's bar only without Bi₂Te₃ (Zhao et al., 2014), which had been set aside beforehand. It was too low in every case, and by 26 to 62% in the tellurides, among them MnBi₂Te₄ (Bartram et al., 2022), the only magnet or ternary, and one crystal's softer direction was threefold off (Froehlicher et al., 2017). Against breathing modes the normal stiffness was too low in 17 of 20 crystals, and most of its error is from Bi₂Te₃ and MnBi₂Te₄, whose measurements others contradict. The gap was 0.15 Å wider on average than 26 bulk crystals' (Crystallography Open Database), or 0.08 Å without the four whose outermost atoms are pnictogens. The work of separation missed its bar, and at 0.19 J/m² off in a change did no better than predicting none.", "properties": {"shear stiffness": {"bar": "met", "least_change_taken_as_resolved": "40%"}, "normal stiffness": {"bar": "missed, with an error in a change of 76% on all 20 crystals, against a bar of 28%, and 104% for predicting no change", "least_change_taken_as_resolved": "80%"}, "gap between the layers": {"bar": "missed, with an error in a change of 0.33 Å, against a bar of 0.15, and 0.64 for predicting no change", "least_change_taken_as_resolved": "0.35 Å"}}, "failed": {"work of separation": "an error in a change of 0.19 J/m², against a bar of 0.10 and 0.19 for predicting no change"}}, "start": "The layers began as they lie in a library's structure of the crystal, which a learned potential had relaxed. Their gap began at 2.97 Å. Once relaxed, they were pressed 1.2 Å closer and relaxed again, which led to the same energy, within 0.002 J/m².", "spins": "The calculation has no spin polarisation.", "k_mesh": [15, 15], "values": {"normal_stiffness_GPa_per_nm": 32.0, "breathing_mode_per_cm": 11.5, "breathing_mode_share_of_rigid_motion": 0.97, "shear_stiffness_GPa_per_nm": 17.2, "shear_modes_per_cm": [8.5, 8.5], "gap_between_outermost_nuclei_angstrom": 2.751, "nearest_atoms": "Se–Se", "nearest_distance_angstrom": 3.67, "work_of_separation_J_per_m2": 0.303, "rigid_pull_angstrom_and_J_per_m2": [[-0.363, 0.0378], [-0.183, 0.0083], [-0.003, 0.0], [0.177, 0.0058], [0.357, 0.0204], [0.537, 0.0401], [0.717, 0.0621], [0.897, 0.0846], [1.077, 0.1064]], "one_layer_as_it_lies_in_the_joint": {"method": "HSE06 plus r²SCAN's spin–orbit shift", "band_gap_eV": 0.64}, "bilayer": {"method": "HSE06 plus r²SCAN's spin–orbit shift", "band_gap_eV": 0.47}}, "structure_before_relaxing": {"lattice_angstrom": [[4.2725, 0.0, 0.0], [-2.1363, 3.7001, 0.0], [0.0, 0.0, 48.6]], "symbols": ["Bi", "Se", "Se", "Pb", "Se", "Pb", "Se", "Bi", "Se", "Bi", "Se", "Se", "Pb", "Se", "Pb", "Se", "Bi", "Se"], "positions_angstrom": [[0.0, 0.0, 10.059], [2.136, 1.233, 8.543], [0.0, 2.467, 11.978], [2.136, 1.233, 13.808], [0.0, 0.0, 15.679], [0.0, 2.467, 17.549], [2.136, 1.233, 19.379], [0.0, 0.0, 21.298], [0.0, 2.467, 22.814], [0.0, 0.0, 27.302], [2.136, 1.233, 25.786], [0.0, 2.467, 29.221], [2.136, 1.233, 31.051], [0.0, 0.0, 32.921], [0.0, 2.467, 34.792], [2.136, 1.233, 36.622], [0.0, 0.0, 38.541], [0.0, 2.467, 40.057]], "layer": [0, 0, 0, 0, 0, 0, 0, 0, 0, 1, 1, 1, 1, 1, 1, 1, 1, 1]}, "structure": {"lattice_angstrom": [[4.2165, 0.0, 0.0], [-2.1082, 3.6516, 0.0], [0.0, 0.0, 45.36]], "symbols": ["Bi", "Se", "Se", "Pb", "Se", "Pb", "Se", "Bi", "Se", "Bi", "Se", "Se", "Pb", "Se", "Pb", "Se", "Bi", "Se"], "positions_angstrom": [[0.0, 0.0, 8.643], [2.108, 1.217, 7.145], [0.0, 2.434, 10.558], [2.108, 1.217, 12.382], [0.0, 0.0, 14.226], [0.0, 2.434, 16.068], [2.108, 1.217, 17.893], [0.0, 0.0, 19.804], [0.0, 2.434, 21.306], [0.0, 0.0, 25.559], [2.108, 1.217, 24.057], [0.0, 2.434, 27.47], [2.108, 1.217, 29.295], [0.0, 0.0, 31.137], [0.0, 2.434, 32.981], [2.108, 1.217, 34.805], [0.0, 0.0, 36.72], [0.0, 2.434, 38.218]], "layer": [0, 0, 0, 0, 0, 0, 0, 0, 0, 1, 1, 1, 1, 1, 1, 1, 1, 1]}, "run_times": ["r²SCAN+rVV10 relaxation of the lattice in the DFT code, 2 runs (18 atoms): 175 to 282 s each on 16 vCPUs (AMD EPYC, Intel Xeon).", "r²SCAN+rVV10 relaxation, 3 runs (9 to 18 atoms): 15 to 34 s each on 16 vCPUs (AMD EPYC).", "r²SCAN+rVV10 single points, 13 runs (18 atoms): 123 to 1,731 s each on 16 vCPUs (AMD EPYC, Intel Xeon).", "r²SCAN+rVV10 band edges, 4 runs (9 to 18 atoms): 12 to 57 s each on 16 vCPUs (AMD EPYC, Intel Xeon).", "r²SCAN spin–orbit band edges (9 atoms): 156 s on 16 vCPUs (Intel Xeon).", "HSE06 band edges, 2 runs (9 to 18 atoms): 49 to 171 s each on 16 vCPUs (AMD EPYC).", "r²SCAN spin–orbit band edges (18 atoms): 160 s on 60 vCPUs (AMD EPYC)."]}